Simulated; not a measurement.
{"formula": "FeRh2Pd", "space_group": "P4/mmm", "property": "plasma frequency and Fermi velocity", "method": {"name": "r²SCAN", "program": "The DFT code and BoltzTraP2 26.3.1", "known_error": "In our tests on 28 metals, its plasma frequencies missed the measured ones by 13% in the median and were mostly too high, most of all in the magnets Fe and FeSn, at 1.7 and 2.6 times the measured."}, "notes": ["BoltzTraP2 interpolated the bands from 7752 irreducible k-points. The sums over the Fermi surface are at 300 K, without spin–orbit coupling, averaged over magnetic domains. The plasma frequency is Drude's, unscreened. All electrons are taken to have one mean free path λ, which isn't calculated. Correlations that make electrons heavier are left out.", "These are the figures of the magnetic order that is given, and can change much with that order.", "The remaining notes are on the crystal's structure and ground state.", "r²SCAN puts the magnetic metals Cr, Fe and Co too low in energy beside many of their compounds, so one that has been made can seem unstable, most of all where that element is among its competing phases.", "r²SCAN can give a metal moments that are too large, or that the real one lacks, and can choose the wrong order."], "caution": "The crystal's structure or ground state is in some doubt; see the notes after the results.", "structure": {"cell": {"a": 2.749, "c": 7.278}, "sites": [["Fe", "1a", 0, 0, 0], ["Rh", "2h", 0.5, 0.5, 0.2293], ["Pd", "1b", 0, 0, 0.5]], "relaxed_in": "r²SCAN", "starting_structure": "a calculated one from the Alexandria database"}, "values": {"plasma_frequency_eV": 3.44, "rms_fermi_velocity_1e5_m_per_s": 2.3, "resistivity_times_mean_free_path_1e-16_ohm_m2": 11.2, "lowest_plasma_frequency_eV": 3.04, "highest_plasma_frequency_eV": 3.62, "resistivity_times_mean_free_path_along_best_axis_1e-16_ohm_m2": 10.3, "resistivity_times_mean_free_path_along_worst_axis_1e-16_ohm_m2": 13.6}, "ground_state": {"method": "r²SCAN", "program": "dft", "energy_above_hull_meV_per_atom": 89, "magnetic_order": "antiferromagnetic"}, "notes_on_the_results": {"notes": ["The plasma frequency is 3.62 eV in the ab plane and 3.04 along c, with a root mean square of 3.44. On their own k-mesh, these sums have 1.17 states per eV and atom at the Fermi level.", "The resistivity times λ is 10.3 × 10⁻¹⁶ Ω m² in the ab plane and 13.6 along c, with a harmonic mean of 11.2.", "The remaining notes are on the crystal's structure and ground state.", "A non-collinear magnetic order, of which none was calculated, is likely to be lower.", "In its magnetic order, a distortion shifts atoms by up to 0.03 Å, which is averaged out in the structure that is given."]}, "run_times": {"this_property": ["r²SCAN single point with band energies, 52 runs (16 atoms, 400 k-points, spin-polarised): from 25 s (bands at 176 k-points) to 3.0 min (bands at 273 k-points) on 16 vCPUs, summing to 71 min.", "BoltzTraP2, band interpolation and Boltzmann transport, 5 runs (16 atoms, 28 bands): from 6 s (72 irreducible k-points) to 61 s (2,826 irreducible k-points) on 4 vCPUs (AMD EPYC), summing to 92 s.", "BoltzTraP2, band interpolation and Boltzmann transport (16 atoms, 28 bands, 7,752 irreducible k-points): 3.6 min on 32 vCPUs (Intel Xeon).", "Together these used 21 vCPU-hours."]}}